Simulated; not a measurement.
{"formula": "PdRh3Se8", "space_group": "C2/m", "property": "Bader charges", "method": {"name": "r²SCAN+rVV10, with Bader's analysis of the density", "program": "our DFT code", "known_error": "In our tests on over 100 crystals, our DFT code's and VASP's mean charges of an element differed by 0.01 e in the median, and by about 0.3 e at most, in perchlorates, where our DFT code's match a calculation with all the electrons."}, "notes": ["A Bader charge is not an oxidation state: in a salt it's usually smaller, and in an alloy it also counts how the atoms share the space.", "Our own script averages the atoms' charges, and gives any maximum of the density on a bond between two like atoms of a non-metal or metalloid to those atoms.", "Electrons between the atoms, as in an electride, count as an atom's unless the density has a maximum there."], "values": {"mean_charges_e": {"Pd": 0.27, "Rh": 0.31, "Se": -0.15}, "mean_basin_volumes_Å3": {"Pd": 15.6, "Rh": 15.3, "Se": 21.6}}, "structure": {"cell": {"a": 10.019, "b": 7.361, "c": 8.057, "beta": 128.02}, "sites": [["Pd", "2a", 0, 0, 0], ["Rh", "2b", 0, 0.5, 0], ["Rh", "4f", 0.25, 0.25, 0.5], ["Se", "4i", 0.0402, 0, 0.3419], ["Se", "4i", 0.4607, 0, 0.6632], ["Se", "8j", 0.2124, 0.2532, 0.1666]], "relaxed_in": "r²SCAN+rVV10", "starting_structure": "a calculated one from the Alexandria database"}, "ground_state": {"method": "r²SCAN+rVV10", "program": "our DFT code", "energy_above_hull_meV_per_atom": 48, "magnetic_order": "none"}, "run_times": {"this_property": ["Our DFT code, r²SCAN+rVV10 single point with Bader charges (12 atoms, 384 k-points): 25 s on 16 vCPUs (AMD EPYC)."]}}